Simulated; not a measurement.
{"formula": "Ca2TiO4", "space_group": "I4/mmm", "property": "surface energy and band edges", "of": {"face": "(0 0 1)", "termination": "O, with Ca at 0.23 Å beneath it as cut"}, "method": {"name": "r²SCAN on a slab, with HSE06 for the band edges that are marked so", "program": "dft", "known_error": "In our tests on ten faces, ionisation energies were on average 0.4 eV off in HSE06 and 0.8 in r²SCAN, and up to 1.1 and 1.7 too low (MgO), and seven faces' affinities 0.3 and 0.4 eV off on average, and up to 0.9 and 1.2; the surface energy is untested."}, "notes": ["The cut breaks 13.7 Ca–O (2.24 Å) bonds per nm², for the two new faces together.", "The slab is bare and stoichiometric. A learned potential (PET-OMat) chose its cut and starting positions, from which r²SCAN relaxed it, with its middle held. A reconstruction may have been missed.", "The remaining notes are on the crystal's structure and ground state.", "The gap in r²SCAN is typically 20 to 30% too narrow, by our tests."], "caution": "Some of these results are doubtful; see the notes after them.", "values": {"surface_energy_J_per_m2": 1.04, "ionisation_energy_eV": 4.57, "electron_affinity_eV": 2.22, "ionisation_energy_hse06_eV": 5.21, "electron_affinity_hse06_eV": 1.77, "gap_at_face_eV": 2.35, "tensile_surface_stress_averaged_over_directions_N_per_m": 0.8, "outer_atoms_move_out_from_slab_middle_A": {"O": 0.0}}, "structure": {"cell": {"a": 3.817, "c": 11.887}, "sites": [["Ca", "4e", 0, 0, 0.3538], ["Ti", "2a", 0, 0, 0], ["O", "4c", 0, 0.5, 0], ["O", "4e", 0, 0, 0.1657]], "relaxed_in": "r²SCAN", "starting_structure": "a calculated one from the Materials Project", "slab": {"atoms": 56, "thickness_A": 23.8, "surface_cell": {"a": 3.82, "b": 7.63, "gamma": 90.0}}}, "ground_state": {"method": "r²SCAN", "program": "dft", "energy_above_hull_meV_per_atom": 43, "magnetic_order": "none"}, "notes_on_the_results": {"notes": ["Relaxing doubles the face's cell.", "The surface stress isn't converged with thickness: a thinner slab gives 0.4 N/m.", "The remaining notes are on the crystal's structure and ground state.", "The crystal lies 43 meV per atom above another structure of this formula, one built by analogy with a form of Ca₂GeO₄, in space group Pnma."]}, "run_times": {"this_property": ["The learned potential PET-OMat, first guess at the structure, which DFT may not use (7 atoms): 11 s on 4 vCPUs (AMD EPYC).", "The learned potential PET-OMat, screening and relaxations of candidate slabs, 4 runs (at most 128 atoms): from 73 s (1 face) to 5.6 min (13 faces) on 16 vCPUs, summing to 10 min.", "r²SCAN relaxation in a fixed cell, 6 runs (cell with vacuum): from 24 s (56 atoms, 6 k-points, 5 steps) to 2.2 min (84 atoms, 6 k-points, 9 steps) on 16 vCPUs (Intel Xeon), summing to 6.7 min.", "r²SCAN single point, 7 runs (cell with vacuum): from 14 s (42 atoms, 8 k-points) to 56 s (56 atoms, 18 k-points) on 16 vCPUs, summing to 3.4 min.", "r²SCAN single point, 5 runs: from 8 s (14 atoms, 90 k-points) to 2.0 min (42 atoms, 12 k-points, cell with vacuum) on 4 vCPUs, summing to 3.5 min.", "r²SCAN single point with band energies, 3 runs (cell with vacuum): from 92 s (63 atoms, 12 k-points, bands at 21 k-points) to 2.3 min (56 atoms, 18 k-points, bands at 35 k-points) on 16 vCPUs (Intel Xeon), summing to 5.5 min.", "r²SCAN single point with band energies, 2 runs (7 atoms, bands at 1 k-point): 5 s (147 k-points) and 5 s (72 k-points) on 4 vCPUs (Intel Xeon).", "HSE06 single point with band energies (7 atoms, 147 k-points, bands at 2 k-points): 32 s on 16 vCPUs (Intel Xeon).", "HSE06 single point, 3 runs (cell with vacuum): from 87 s to 2.6 min (both of those: 42 atoms, 8 k-points) on 16 vCPUs (Intel Xeon), summing to 5.8 min.", "Together these used 8.8 vCPU-hours.", "These runs were for 3 cuts of its faces together."]}}